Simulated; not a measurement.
{"formula": "Ti2WZn", "space_group": "P4/mmm", "property": "orbital make-up of the electronic states", "method": {"name": "r²SCAN, with Löwdin's projections of the states", "program": "our DFT code", "known_error": "In our tests on 61 crystals, our DFT code and VASP agreed within 0.05 eV on a centre and 1 point on a share nine times in ten, but another choice of orbitals often changes a share by 10 to 60% of itself, and typically moves a centre by 0.1 eV, or by 0.3 for an early metal's d and 0.7 for a metal's p."}, "notes": ["Our DFT code projects the states on free atoms' orbitals, made orthogonal by Löwdin's method, and our own script averages over energy, so counts and shares are approximate.", "A shell's centre is the mean energy of the middle 80% of its filled states, over all its element's atoms, and its marks are the means around their 10% and 90% points. Its count includes its share of the bonds, so a formally empty shell has one too.", "In our tests against measurement (in arXiv:1505.05245 and arXiv:2007.11150), r²SCAN put the d states of Zn and Cd 1.6 to 3.2 eV too high.", "Energies are from the Fermi level, and states are counted down to −17 eV. A shell may have gaps between its marks, so its centre is a mean and needn't be a level. Weight in a distant band can pull a mark far out, and the centre too.", "Densities of states are of both spins, and are converged to about 5%, except beside narrow peaks and in dips. Those at the Fermi level are averaged over about 0.1 eV, so beside a steep edge they take in its tail.", "The rest of the states lies in shells that aren't named, such as most elements' outer s, or in no orbital, as between the atoms. Most metals' empty p shells aren't projected on, so their neighbours' counts and shares take in part of that weight.", "These states are calculated without spin–orbit coupling, which would split W 5d."], "values": {"filled_shells": {"Ti 3d": {"electrons_per_atom": 3.0, "centre_eV": -1.47, "lower_mark_eV": -3.8, "upper_mark_eV": -0.2}, "W 5d": {"electrons_per_atom": 5.4, "centre_eV": -1.63, "lower_mark_eV": -3.5, "upper_mark_eV": -0.5}, "Zn 3d": {"electrons_per_atom": 9.9, "centre_eV": -7.17, "lower_mark_eV": -7.3, "upper_mark_eV": -7.0}}, "states_at_the_fermi_level_per_eV_per_atom": 0.97, "mean_states_per_eV_per_atom_in_ranges_from_the_fermi_level": {"−1.5 to 0 eV": 1.27, "−0.3 to 0 eV": 1.02, "0 to 0.3 eV": 0.82, "0 to 1.5 eV": 0.66}, "shares_at_the_fermi_level_percent": {"Ti 3d": 61, "W 5d": 17, "Zn 3d": 1, "the rest": 21}, "states_at_the_fermi_level_per_eV_per_atom_of_its_element": {"Ti 3d": 1.19, "W 5d": 0.67, "Zn 3d": 0.034}}, "structure": {"cell": {"a": 4.33, "c": 3.302}, "sites": [["Ti", "2e", 0, 0.5, 0.5], ["W", "1a", 0, 0, 0], ["Zn", "1c", 0.5, 0.5, 0]], "relaxed_in": "r²SCAN", "starting_structure": "a calculated one from the Alexandria database"}, "ground_state": {"method": "r²SCAN", "program": "our DFT code", "energy_above_hull_meV_per_atom": 78, "magnetic_order": "none"}, "notes_on_the_results": {"notes": ["Within 1.5 eV of the Fermi level the density of states, per eV and atom and averaged over about 0.1 eV, is highest (1.72) at −1.15 eV. It stays above half of that from −1.53 to +0.13 eV, which reaches beyond those 1.5 eV. Within 1.5 eV of the Fermi level it is lowest (0.35) at +0.70 eV."]}, "run_times": {"this_property": ["Our DFT code, r²SCAN single point with density of states (4 atoms, 704 k-points, 4,500-point k-mesh for the density of states): 23 s on 4 vCPUs (Intel Xeon)."]}}